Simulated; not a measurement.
{"formula": "SrCu2F6", "space_group": "C2/m", "property": "effective masses", "method": {"name": "r²SCAN without spin–orbit coupling or phonons, as the bare bands' conductivity masses, averaged over each edge's carriers at 300 K", "program": "The DFT code and BoltzTraP2 26.3.1", "known_error": "We have no test on magnets or on bands as narrow as its electrons' and holes', whose masses depend strongly on the functional, and whose real carriers often hop as small polarons."}, "notes": ["A carrier's mass is the harmonic mean over directions.", "The distance to the next band is the least at one k-point, among the states within 0.1 eV of the edge.", "The moments are held in their order, which a real crystal may have lost at 300 K. Another order, even of nearly the same energy, can halve or double a heavy mass.", "Values are capped at 50 mₑ. A heavier mass is only rough, and the interpolation's noise can make it far too light.", "The remaining notes are on the crystal's structure and ground state.", "r²SCAN can choose the wrong magnetic order, or give one to a crystal that really has none."], "caution": "Some of these results are doubtful; see the notes after them.", "values": {"electron_mass_mₑ": "over 50", "electron_masses_by_direction_mₑ": {"at 12° from [101]": "over 50", "along b": "over 50", "at 17° from [10−1]": "over 50"}, "electron_density_of_states_mass_mₑ": 27, "effective_density_of_conduction_states_at_300_K_per_cm3": 3.5e+21, "distance_to_the_next_conduction_band_of_its_spin_eV": 0.0, "hole_mass_mₑ": 46, "hole_masses_by_direction_mₑ": {"at 12° from a": 17, "at 12° from the normal to the ab plane": "over 50", "along b": "over 50"}, "hole_density_of_states_mass_mₑ": 24, "effective_density_of_valence_states_at_300_K_per_cm3": 2.9e+21, "distance_to_the_next_valence_band_of_its_spin_eV": 0.0}, "structure": {"cell": {"a": 5.653, "b": 8.763, "c": 5.216, "beta": 94.78}, "sites": [["Sr", "2a", 0, 0, 0], ["Cu", "4h", 0, 0.3312, 0.5], ["F", "4i", 0.3678, 0, 0.2924], ["F", "8j", 0.1607, 0.1857, 0.7176]], "relaxed_in": "r²SCAN", "starting_structure": "a calculated one from the Alexandria database"}, "ground_state": {"method": "r²SCAN", "program": "dft", "energy_above_hull_meV_per_atom": 41, "magnetic_order": "antiferromagnetic"}, "notes_on_the_results": {"notes": ["Electrons: 63 mₑ at 12° from [101], 89 along b and 190 at 17° from [10−1], with a harmonic mean of 92. Their density-of-states mass, with all bands and valleys, is 26.7 mₑ. At the edge's own wavevector, the next band of its spin lies 0.03 eV higher. Among the states within 0.1 eV of the edge, that vertical distance falls to zero.", "Holes: 17.3 mₑ at 12° from a, 130 at 12° from the normal to the ab plane and 8700 along b, with a harmonic mean of 45.9. Their density-of-states mass, with all bands and valleys, is 23.8 mₑ. At the edge's own wavevector, the next band of its spin lies 0.10 eV lower. Among the states within 0.1 eV of the edge, that vertical distance falls to zero.", "The gap of these bands, 1.55 eV, is well under HSE06's, 4.90, but HSE06 can overstate the gaps of such compounds, so either may be the nearer.", "The magnetic cell is twice as large as the crystal's primitive cell. That folds the bands, so the next band can be the same one, brought from another wavevector.", "The interpolation failed our checks on a uniform k-mesh of 224 points, so these masses are from one of 550, with any finer points near the band edges.", "The remaining notes are on the crystal's structure and ground state.", "The crystal's relaxation began in space group P-31m with 9 atoms in the primitive cell, and didn't keep that symmetry.", "Without a U, the gap in r²SCAN of a compound with moments on an open d shell can be several times too narrow."]}, "run_times": {"this_property": ["r²SCAN single point with band energies, 8 runs (18 atoms, 150 k-points, spin-polarised): from 20 s (bands at 73 k-points) to 61 s (bands at 320 k-points) on 16 vCPUs (AMD EPYC), summing to 5.3 min.", "BoltzTraP2, band interpolation and Boltzmann transport, 2 runs (18 atoms, 8 bands): 5 s (73 irreducible k-points) and 6 s (329 irreducible k-points) on 4 vCPUs (AMD EPYC).", "Together these used 86 vCPU-minutes."]}}